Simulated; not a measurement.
{"formula": "CuAgSn4", "space_group": "C2/c", "property": "optical response and colour of a metal", "method": {"name": "r²SCAN", "program": "dft", "known_error": "In our tests on 21 metals, its reflectance near 633 nm missed the measured one by 4 percentage points in the median, but by 19 to 28 in copper, TiN and AuAl₂, and in an earlier test by 38 in VN."}, "notes": ["The spectrum is that of independent particles, without local fields or spin–orbit coupling. The free electrons' damping isn't calculated, but taken as 0.1 eV. The transitions between bands are smeared by 0.1 eV, and their lifetimes, which would smooth peaks and dips, are left out.", "A reflectance is a flat surface's at normal incidence, and the colour is that of its mirror reflection in daylight. They and ε are means over polarisations. The film is free-standing and has that mean ε, and the sunlight is AM1.5G. The sphere is far smaller than the wavelength, and a value for a range is a mean over photon energy.", "The lowest plasmon is taken as the first energy at which ε₁ rises through zero with an ε₂ under 2, or under 5 if that zero is sharp. The strongest peak of energy loss can lie far higher. Over 8 eV ε₁ often grazes zero, so the plasmon can be many eV wide, and another zero could have counted. Its energy hasn't been tested against measurement.", "The remaining notes are on the crystal's structure and ground state.", "r²SCAN puts grey tin, the reference for Sn, about 0.1 eV per atom too far below white tin, the metal (against the real difference in Mehl et al., arXiv:2010.07168). So a metal's formation energy can be about 0.1 eV too high for each Sn atom, as our fit to measured intermetallics also finds, with a wide scatter. That changes its energy above the hull only where elemental Sn is a competing phase."], "caution": "The crystal's structure or ground state is in some doubt; see the notes after the results.", "structure": {"cell": {"a": 8.655, "b": 15.46, "c": 5.221, "beta": 125.11}, "sites": [["Cu", "4e", 0, 0.0084, 0.25], ["Ag", "4e", 0, 0.3006, 0.25], ["Sn", "8f", 0.1384, 0.152, 0.643], ["Sn", "8f", 0.1806, 0.4341, 0.7062]], "relaxed_in": "r²SCAN", "starting_structure": "a calculated one from the Alexandria database"}, "values": {"unscreened_plasma_energy_of_free_electrons_eV": 5.26, "least_unscreened_plasma_energy_over_polarisations_eV": 3.98, "polarisation_of_plasmon_and_onset": "in the direction in which the crystal conducts best", "lowest_plasmon_eV": 12.33, "interband_onset_eV": null, "reflectance_percent": {"450 nm": 76, "550 nm": 78, "633 nm": 78, "650 nm": 78}, "permittivity_at_633_nm": {"ε1": -26, "ε2": 28}, "interband_ε2": {"0.5 eV": 144, "0.75 eV": 102, "1 eV": 72, "1.25 eV": 55, "1.5 eV": 42, "2 eV": 26, "3 eV": 11, "5 eV": 3.5}, "plasmonic_quality_−ε1/ε2_at_633_nm": 0.94, "colour_CIELAB": {"L*": 91, "a*": 0, "b*": 2, "C*": 2}, "sunlight_absorbed_by_an_opaque_piece_percent": 22, "daylight_through_a_10_nm_film_percent": 14, "width_of_hyperbolic_range_eV": 0.0, "absorption_of_a_small_sphere_in_water_um2_per_um3": {"400 to 700 nm": 8.4, "700 to 1350 nm": 2.1}, "mean_interband_ε2_from_800_to_2500_nm": 77}, "ground_state": {"method": "r²SCAN", "program": "dft", "energy_above_hull_meV_per_atom": 165, "magnetic_order": "none"}, "notes_on_the_results": {"notes": ["The free electrons' plasma energy is 5.26 eV (6.6 at 3° from c, 4.9 nearly perpendicular to the bc plane and 4.0 along b). The plasmon is given for light polarised in the direction in which the crystal conducts best. With the transitions between bands, the lowest plasmon lies at 12.33 eV, where that polarisation's ε₁ rises through zero and ε₂, with the free electrons' part, is 0.54.", "For light polarised in the direction in which the crystal conducts best, the ε₂ of the transitions between bands is already over 1 at 0.3 eV, the lowest energy that is looked at, so no onset is given. A clear window, in which it stays under 1 just above the plasmon, is looked for only where the plasmon lies under 5 eV.", "At 633 nm, by axis, ε is −34 + 20i at 17° from c, −29 + 28i at 52° from a and −16 + 35i along b. Depending on the polarisation, the reflectance runs from 71 to 85%, a contrast of 14 points.", "The absorption of a small sphere of it in water has no strong, clear peak between 0.5 and 5 eV, but rises to 119 μm² per μm³ by 5 eV. The sphere's plasmon needs ε₁ near −3.5 and a small ε₂.", "The remaining notes are on the crystal's structure and ground state.", "The crystal's relaxation moved far from the starting structure."]}, "run_times": {"this_property": ["r²SCAN single point with independent-particle optics (12 atoms, 250 k-points, 175 bands, k·p interpolation between the k-points): 2.0 min on 16 vCPUs (Intel Xeon)."]}}